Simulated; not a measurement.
{"formula": "CsAtF", "space_group": "I4/mmm", "property": "effective masses", "method": {"name": "r²SCAN+rVV10 without spin–orbit coupling or phonons, as the bare bands' conductivity masses, averaged over each edge's carriers at 300 K", "program": "The DFT code and BoltzTraP2 26.3.1", "known_error": "Without spin–orbit coupling, masses in compounds of Tl, Pb, Bi, Po or At can be far off, and in our tests on two lead chalcogenides were about four times the measured ones or more."}, "notes": ["A carrier's mass is the harmonic mean over directions.", "The distance to the next band is the least at one k-point, among the states within 0.1 eV of the edge.", "Spin–orbit coupling on its heavy atoms can change the masses markedly.", "Values are capped at 50 mₑ. A heavier mass is only rough, and the interpolation's noise can make it far too light.", "Coordinates of k are in the reciprocal axes of the conventional cell.", "The remaining notes are on the crystal's structure and ground state.", "Nearly all the compounds of At from which the hull is built are copies of like elements' compounds, so a missing competing phase is likelier than usual.", "Spin–orbit coupling, left out unless a result names it, is strong in At. In our r²SCAN tests it raised four astatides' formation energies by 0.2 eV per At atom, lowered KAtF₄'s by as much, and narrowed the astatides' gaps by up to 0.9 eV.", "The gap in r²SCAN+rVV10 is typically 20 to 30% too narrow, by our tests.", "With spin–orbit coupling a gap in r²SCAN+rVV10 is usually too narrow, so it needn't be nearer the real one than the gap without."], "values": {"electron_mass_mₑ": 0.86, "electron_masses_by_direction_mₑ": {"in the ab plane": 1.3, "along c": 0.52}, "electron_density_of_states_mass_mₑ": 0.87, "effective_density_of_conduction_states_at_300_K_per_cm3": 2e+19, "conduction_bottom_at": "zone-boundary point k = (0, 0, 1)", "distance_to_the_next_conduction_band_eV": 2.22, "hole_mass_mₑ": 1.1, "hole_masses_by_direction_mₑ": {"in the ab plane": 0.72, "along c": "over 50"}, "hole_density_of_states_mass_mₑ": 4.6, "effective_density_of_valence_states_at_300_K_per_cm3": 2.5e+20, "valence_top_at": "zone-boundary point k = (0.5, 0, 0.5)", "distance_to_the_next_valence_band_eV": 0.88}, "structure": {"cell": {"a": 4.357, "c": 21.853}, "sites": [["Cs", "4e", 0, 0, 0.1795], ["At", "4e", 0, 0, 0.4332], ["F", "4e", 0, 0, 0.3116]], "relaxed_in": "r²SCAN+rVV10", "starting_structure": "a guess, made by putting other elements into another crystal's structure, with its cell estimated from like compounds, by learned potentials and a fit to DFT's volumes"}, "ground_state": {"method": "r²SCAN+rVV10", "program": "dft", "energy_above_hull_meV_per_atom": 12, "magnetic_order": "none"}, "notes_on_the_results": {"notes": ["Holes, whose edge lies at the zone-boundary point k = (0.5, 0, 0.5): 0.72 mₑ in the ab plane and 300 along c, with a harmonic mean of 1.08. Their density-of-states mass, with all bands and valleys, is 4.58 mₑ. At the edge's own wavevector, the next band lies 1.21 eV lower. Among the states within 0.1 eV of the edge, that vertical distance falls to about 0.88 eV."]}, "run_times": {"this_property": ["r²SCAN+rVV10 single point with band energies, 2 runs (6 atoms, 64 k-points): 12 s (bands at 1 k-point) and 15 s (bands at 35 k-points) on 4 vCPUs.", "r²SCAN+rVV10 single point with band energies, 5 runs (6 atoms, 64 k-points): from 9 s (bands at 142 k-points) to 14 s (bands at 320 k-points) on 16 vCPUs (Intel Xeon), summing to 62 s.", "BoltzTraP2, band interpolation and Boltzmann transport (6 atoms, 3 bands, 644 irreducible k-points): 13 s on 4 vCPUs (AMD EPYC).", "Together these used 19 vCPU-minutes."]}}